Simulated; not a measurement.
{"property": "hyperfine couplings of a paramagnetic defect, as ESR and ENDOR would see them", "host": "bixbyite Y₂O₃", "formula": "Y2O3", "defect": "F on a site of O next to an interstitial H", "symbol": "F_O–H_i", "charge": -1, "spin_S": "1/2", "method": "Every coupling is calculated by DFT, and not measured, in the plane-wave PAW program VASP 6.6.1 (a patched build), with the tensors as in Szász, Hornos, Marsman and Gali (Phys. Rev. B 88, 075202). Each is under its method's name: the screened hybrid HSE06; DD-PBE0, an unscreened hybrid with a share of 1/ε∞ = 0.267 of exact exchange (with ε∞ from r²SCAN in our DFT code); the meta-GGA r²SCAN; or the GGA PBEsol. With less exact exchange a trapped carrier tends to spread further. The cell has 160 sites, on r²SCAN's lattice from our DFT code, with the Γ point alone, a cutoff of 400 eV and the PAW files F, H, O and Y_sv. The starting structure and the spin came from an earlier search over sites, shapes and spins, in r²SCAN and HSE06 in our DFT code. HSE06 relaxed it at that spin, aiming at forces under 0.05 eV/Å. Each method was then made self-consistent at that one structure and spin, from HSE06's orbitals. The contact term includes VASP's perturbative term for the core's polarisation at F and O, which VASP finds with a GGA's potential in every method. It leaves out the frozen core's polarisation at Y. The calculation is scalar-relativistic, with no spin–orbit coupling, and so has no g shift and no orbital term. It has no vibrations either. Nuclear spins, moments and abundances are from EasySpin's table, after Stone (IAEA INDC(NDS)-0658 and 0650).", "lab_check": "Couplings of a host's own d metal, or of a guest like it, with spin in its d shell are hardly checked, and may be as poor as those of other transition metals. For transition-metal guests' own nuclei, the method missed its check against 28 measured couplings: HSE06's median error in a coupling's size was 39%, with 8 within 30%. DD-PBE0's was 39%, r²SCAN's 51% and PBEsol's 48%. Even the 16 d³ and d⁵ ions of V to Fe, which have little orbital moment, were all too small in size in HSE06, by 30 to 57%. The 5 d⁷ and d⁸ ions of Co, Ni and Cu, whose orbital term is left out, were all too large, by 15 to 216%. For nuclei other than transition-metal guests' own, the method passed its check against 73 measured couplings of 45 centres: HSE06's median error in a coupling's size was 7%, with 65 within 30%. DD-PBE0's was 7%, r²SCAN's 10% and PBEsol's 19%. HSE06's median error in 16 measured quadrupole couplings' sizes was 8%, and 58 of 71 centres had the point group of their source's model. Signs weren't checked, and many of the measured values were read from abstracts or from others' tables. Another 8 measured centres have no finished calculation.", "known_error": "In tests in HSE06 on a few centres, the largest coupling of the atom with the most spin changed by up to 7% in a cell twice as large (5 centres, in SiC, AlN, Si₃N₄ and HfO₂), by up to 3% with a higher cutoff and finer grids (9 centres), and by under 1% when relaxed further (10). In the first two of those tests, weaker couplings changed by up to 11% and 6%. All of those were at the Γ point. For five more centres in smaller cells of InGaZnO₄, In₂O₃ and ZnO, three of them at a mean-value point, the higher cutoff and finer grids changed none by over 4%. In narrower gaps the spin reaches further, and the errors are larger: for Se⁺ in Si, in PBEsol, 512 sites on a mesh changed the nearest Si's coupling by about 20%, and a weaker one by over a factor of two. Each PAW file was tested on a few small radicals or free ions, against all-electron X2C in PySCF in the same functional, with the coupling's operator by our own code. Each isotope below has VASP's error in a for the worst test with s-like spin, and for the worst with pure p or d spin, whose a comes from polarisation alone, where there was such a test. Those errors are percentages of the all-electron HSE06 value, and a positive one lies on the side away from zero. With p or d spin, much of r²SCAN's and PBEsol's difference from HSE06 in a is this error in the core's treatment, so b and the atoms' spins compare the functionals more fairly. The field gradients weren't tested in that way. Quadrupole couplings of B, Zn, Ga, Ge and In may be somewhat off. Searching 61 defects again, with three times the random moves, found a lower state at 7 of their 183 stable charges (4%).", "definitions": "Couplings are for H = S·A·I, with the state's whole spin S, and include the sign of the isotope's magnetic moment. The isotropic part a is the contact term. The axial part b is half of the dipolar principal value of largest size, so an axial tensor has a + 2b along its axis and a − b across it. At g = 2, 28.0 MHz splits a line by 1 mT. Vzz is the electric field gradient's principal value of largest size, and η is |Vxx − Vyy|/|Vzz|. In the methods other than HSE06, b and Vzz are from the principal values whose axes lie nearest to HSE06's. An atom's spin is the net spin, in electrons, of all the space that is nearer to it than to any other atom, so a vacancy's is shared among its neighbours. The parts by angular momentum are those within its PAW sphere, which misses much of a diffuse orbital and can take in some of a neighbour's. Places are in Å from the defect's middle. They and the axes are in the Cartesian frame of the primitive cell below. A small v is a vacancy.", "notes": ["Spin lies in the d shell of Y. Except in high-spin d⁵ and octahedral d³, the missing orbital term can change its couplings by up to a factor of three, or even their sign."], "structure_in_HSE06": {"in_words": "One H lies between the sites, with 4 Y at 2.30 to 2.43 Å, 1 F at 2.48 Å and 5 O at 2.55 to 2.69 Å. One F lies on a 4-fold site of O, with 4 Y at 2.35 to 2.46 Å, 1 H at 2.48 Å and 4 O at 2.77 to 2.94 Å. Those two atoms are 2.48 Å apart.", "atoms_as_element_x_y_z_spin": ["H -0.05 -0.27 1.21 0.00", "F 0.05 0.27 -1.21 0.00", "Y -1.59 1.16 0.26 0.00", "Y 1.41 -1.47 -0.12 0.00", "Y 1.61 1.14 -2.73 0.20", "Y -1.15 -1.74 2.69 0.00", "Y -1.28 -1.15 -2.59 0.00", "Y 1.33 1.10 2.66 0.00", "O 0.45 -2.76 1.39 0.00", "O -2.53 -0.19 1.80 0.00", "O 0.02 2.33 1.24 0.00", "O 2.57 -0.33 1.40 0.00", "O -0.08 -0.19 3.89 0.00", "O 0.30 -0.32 -3.91 0.04", "O 2.86 -0.19 -1.40 0.04", "O -2.76 -0.31 -1.12 0.00", "O -0.07 -2.66 -1.45 0.00"]}, "spin_on_all_atoms_by_element": {"HSE06": {"F": 0.0, "H": 0.0, "O": 0.37, "Y": 0.63}, "DD-PBE0": {"F": 0.0, "H": 0.0, "O": 0.37, "Y": 0.62}, "r²SCAN": {"F": 0.0, "H": 0.0, "O": 0.37, "Y": 0.62}, "PBEsol": {"F": 0.01, "H": 0.0, "O": 0.38, "Y": 0.61}}, "isotopes": {"¹⁹F": {"I": "1/2", "γ/2π_MHz/T": 40.078, "natural_abundance_percent": 100.0, "tests_on_radicals": {"with s-like spin": {"all_electron_a_in_HSE06_MHz": 999, "VASP's_error_percent": {"HSE06": -1, "r²SCAN": 7, "PBEsol": 0}}, "with pure p spin": {"all_electron_a_in_HSE06_MHz": 153, "VASP's_error_percent": {"HSE06": 32, "r²SCAN": 205, "PBEsol": 59}}, "VASP's_error_in_b_in_HSE06_percent": 1}}, "¹H": {"I": "1/2", "γ/2π_MHz/T": 42.577, "natural_abundance_percent": 99.9885, "tests_on_radicals": {"with s-like spin": {"all_electron_a_in_HSE06_MHz": 1440, "VASP's_error_percent": {"HSE06": 0, "r²SCAN": 1, "PBEsol": 0}}}}, "⁸⁹Y": {"I": "1/2", "γ/2π_MHz/T": -2.095, "natural_abundance_percent": 100.0, "tests_on_radicals": {"with pure d spin": "none", "with s-like spin": {"all_electron_a_in_HSE06_MHz": -782, "VASP's_error_percent": {"HSE06": 3, "r²SCAN": 4, "PBEsol": 3}}, "VASP's_error_in_b_in_HSE06_percent": 8}}, "¹⁷O": {"I": "5/2", "γ/2π_MHz/T": -5.774, "Q_barn": -0.0256, "natural_abundance_percent": 0.038, "tests_on_radicals": {"with s-like spin": {"all_electron_a_in_HSE06_MHz": -275, "VASP's_error_percent": {"HSE06": 3, "r²SCAN": 15, "PBEsol": 6}}, "with pure p spin": {"all_electron_a_in_HSE06_MHz": -58.8, "VASP's_error_percent": {"HSE06": 5, "r²SCAN": 69, "PBEsol": 19}}, "VASP's_error_in_b_in_HSE06_percent": 2}}}, "about_the_shells": "No symmetry was imposed on the runs. The approximate point group has those of the crystal's operations that keep the nearby atoms within 0.07 Å (0.2 Å in a flexible network, if its bonds match), and the main spins and their couplings within 15%, in HSE06 or on a mesh if one was run. Spins and tensors are averaged over it, since the supercell and its k-point often have less symmetry than the defect. Where they split like nuclei by more than that, the group found is too low. A shell is the nuclei of one element that lie about as far from the defect's middle and whose principal values match within about 5% of the largest, by symmetry or by chance. Its values are their mean, and its place, neighbours and axis are those of one of them. Only the defect's own atoms, those with the most spin and the most strongly coupled are given, and none that lies nearly as close to the defect's image in the next cell. The values are for one frozen structure, whose spin can be gathered on fewer atoms than ESR finds. A real centre that hops or tunnels between like distortions shows their average, and one on another of the host's sites may differ.", "approximate_point_group": "C1", "shells": [{"nucleus": "¹⁹F", "count": 1, "role": "the defect's own", "place_Å": "0.05 0.27 -1.21", "from_the_nearest_atom_with_the_most_spin_Å": 2.35, "neighbours": "4 Y at 2.35 to 2.46 Å and 1 H at 2.48 Å", "spin_on_each_atom": {"HSE06": 0.004, "DD-PBE0": 0.004, "r²SCAN": 0.004, "PBEsol": 0.006}, "spin_in_its_sphere_in_HSE06": {"p": 0.001}, "isotropic_a_MHz": {"HSE06": 9.48, "DD-PBE0": 9.08, "r²SCAN": 12.4, "PBEsol": 17.6}, "core's_part_of_a_in_HSE06_MHz": -0.96, "axial_b_MHz": {"HSE06": 1.66, "DD-PBE0": 1.59, "r²SCAN": 2.18, "PBEsol": 1.94}, "principal_values_in_HSE06_MHz": [12.8, 9.15, 6.5], "axis_of_b_in_HSE06": "0.08 0.99 0.06"}, {"nucleus": "¹H", "count": 1, "role": "the defect's own", "place_Å": "-0.05 -0.27 1.21", "from_the_nearest_atom_with_the_most_spin_Å": 4.5, "neighbours": "4 Y at 2.30 to 2.43 Å, 1 F at 2.48 Å and 4 O at 2.55 to 2.63 Å", "spin_on_each_atom": {"HSE06": 0.0, "DD-PBE0": 0.0, "r²SCAN": 0.0, "PBEsol": 0.0}, "isotropic_a_MHz": {"HSE06": 0.21, "DD-PBE0": 0.2, "r²SCAN": 0.27, "PBEsol": 0.59}, "axial_b_MHz": {"HSE06": 0.37, "DD-PBE0": 0.38, "r²SCAN": 0.37, "PBEsol": 0.35}, "principal_values_in_HSE06_MHz": [0.95, -0.2, -0.14], "axis_of_b_in_HSE06": "-0.53 -0.07 0.84"}, {"nucleus": "⁸⁹Y", "count": 1, "role": "the one with the most spin in HSE06", "place_Å": "1.61 1.14 -2.73", "neighbours": "5 O at 2.20 to 2.34 Å and 1 F at 2.35 Å", "spin_on_each_atom": {"HSE06": 0.202, "DD-PBE0": 0.202, "r²SCAN": 0.202, "PBEsol": 0.191}, "spin_in_its_sphere_in_HSE06": {"s": 0.013, "p": 0.024, "d": 0.107, "f": 0.003}, "isotropic_a_MHz": {"HSE06": -53.8, "DD-PBE0": -54.0, "r²SCAN": -50.2, "PBEsol": -57.0}, "axial_b_MHz": {"HSE06": -2.63, "DD-PBE0": -2.7, "r²SCAN": -2.56, "PBEsol": -2.45}, "principal_values_in_HSE06_MHz": [-59.1, -51.3, -51.0], "axis_of_b_in_HSE06": "-0.58 0.60 0.56"}, {"nucleus": "⁸⁹Y", "count": 1, "place_Å": "4.38 1.11 -5.11", "from_the_nearest_atom_with_the_most_spin_Å": 3.66, "neighbours": "6 O at 2.24 to 2.38 Å", "spin_on_each_atom": {"HSE06": 0.141, "DD-PBE0": 0.141, "r²SCAN": 0.138, "PBEsol": 0.131}, "spin_in_its_sphere_in_HSE06": {"s": 0.006, "p": 0.022, "d": 0.066, "f": 0.005}, "isotropic_a_MHz": {"HSE06": -23.8, "DD-PBE0": -24.0, "r²SCAN": -20.7, "PBEsol": -24.7}, "axial_b_MHz": {"HSE06": -3.09, "DD-PBE0": -3.15, "r²SCAN": -3.26, "PBEsol": -2.84}, "principal_values_in_HSE06_MHz": [-29.9, -21.2, -20.2], "axis_of_b_in_HSE06": "0.50 0.68 -0.54"}, {"nucleus": "⁸⁹Y", "count": 1, "place_Å": "1.51 -1.39 -5.48", "from_the_nearest_atom_with_the_most_spin_Å": 3.74, "neighbours": "6 O at 2.25 to 2.37 Å", "spin_on_each_atom": {"HSE06": 0.129, "DD-PBE0": 0.129, "r²SCAN": 0.126, "PBEsol": 0.121}, "spin_in_its_sphere_in_HSE06": {"s": 0.005, "p": 0.02, "d": 0.06, "f": 0.004}, "isotropic_a_MHz": {"HSE06": -21.5, "DD-PBE0": -21.8, "r²SCAN": -18.5, "PBEsol": -22.9}, "axial_b_MHz": {"HSE06": -2.75, "DD-PBE0": -2.79, "r²SCAN": -2.89, "PBEsol": -2.52}, "principal_values_in_HSE06_MHz": [-27.0, -19.3, -18.3], "axis_of_b_in_HSE06": "0.68 0.54 0.49"}, {"nucleus": "⁸⁹Y", "count": 1, "place_Å": "4.00 -1.74 -2.59", "from_the_nearest_atom_with_the_most_spin_Å": 3.75, "neighbours": "6 O at 2.25 to 2.38 Å", "spin_on_each_atom": {"HSE06": 0.127, "DD-PBE0": 0.127, "r²SCAN": 0.125, "PBEsol": 0.119}, "spin_in_its_sphere_in_HSE06": {"s": 0.005, "p": 0.02, "d": 0.059, "f": 0.004}, "isotropic_a_MHz": {"HSE06": -20.7, "DD-PBE0": -20.9, "r²SCAN": -17.9, "PBEsol": -22.6}, "axial_b_MHz": {"HSE06": -2.68, "DD-PBE0": -2.73, "r²SCAN": -2.83, "PBEsol": -2.46}, "principal_values_in_HSE06_MHz": [-26.0, -18.4, -17.5], "axis_of_b_in_HSE06": "0.52 -0.51 0.69"}, {"nucleus": "¹⁷O", "count": 1, "place_Å": "2.81 0.20 -6.45", "from_the_nearest_atom_with_the_most_spin_Å": 4.02, "neighbours": "4 Y at 2.22 to 2.28 Å", "spin_on_each_atom": {"HSE06": 0.065, "DD-PBE0": 0.066, "r²SCAN": 0.064, "PBEsol": 0.059}, "spin_in_its_sphere_in_HSE06": {"s": 0.002, "p": 0.014}, "isotropic_a_MHz": {"HSE06": -15.3, "DD-PBE0": -15.8, "r²SCAN": -17.4, "PBEsol": -13.1}, "core's_part_of_a_in_HSE06_MHz": 2.19, "axial_b_MHz": {"HSE06": -3.49, "DD-PBE0": -3.58, "r²SCAN": -3.87, "PBEsol": -2.97}, "principal_values_in_HSE06_MHz": [-22.3, -12.0, -11.6], "axis_of_b_in_HSE06": "0.11 -0.20 0.97", "quadrupole_coupling_eQVzz/h_MHz": {"HSE06": -0.83, "DD-PBE0": -0.83, "r²SCAN": -0.88, "PBEsol": -0.81}, "η_in_HSE06": 0.86}, {"nucleus": "¹⁷O", "count": 1, "place_Å": "5.35 -0.19 -3.51", "from_the_nearest_atom_with_the_most_spin_Å": 4.05, "neighbours": "4 Y at 2.22 to 2.30 Å", "spin_on_each_atom": {"HSE06": 0.064, "DD-PBE0": 0.065, "r²SCAN": 0.063, "PBEsol": 0.058}, "spin_in_its_sphere_in_HSE06": {"s": 0.002, "p": 0.013}, "isotropic_a_MHz": {"HSE06": -14.9, "DD-PBE0": -15.3, "r²SCAN": -16.9, "PBEsol": -12.6}, "core's_part_of_a_in_HSE06_MHz": 2.17, "axial_b_MHz": {"HSE06": -3.47, "DD-PBE0": -3.57, "r²SCAN": -3.85, "PBEsol": -2.94}, "principal_values_in_HSE06_MHz": [-21.8, -11.6, -11.2], "axis_of_b_in_HSE06": "0.97 0.10 0.20", "quadrupole_coupling_eQVzz/h_MHz": {"HSE06": 0.85, "DD-PBE0": 0.87, "r²SCAN": 0.92, "PBEsol": 0.85}, "η_in_HSE06": 0.95}], "agreement_between_methods": {"about": "Each is against HSE06. The overlap is 1 − Σ|s − s′|/Σ(|s| + |s′|) over all atoms, and is 1 where their spins are the same. The counts and the mean are over the shells above that have a principal value of 5 MHz or more in HSE06, and the mean is of the changes' sizes, in the principal value whose axis lies nearest to that of HSE06's largest. DD-PBE0 has nearly HSE06's share of exact exchange in this host, so their agreement is little test.", "DD-PBE0": {"overlap_of_the_atoms'_spins": 1.0, "shells_with_the_same_sign_of_a": "7 of 7", "same_strongest_shell": true, "mean_change_in_the_largest_principal_value_percent": 2}, "r²SCAN": {"overlap_of_the_atoms'_spins": 0.99, "shells_with_the_same_sign_of_a": "7 of 7", "same_strongest_shell": true, "mean_change_in_the_largest_principal_value_percent": 13}, "PBEsol": {"overlap_of_the_atoms'_spins": 0.93, "shells_with_the_same_sign_of_a": "7 of 7", "same_strongest_shell": true, "mean_change_in_the_largest_principal_value_percent": 16}}, "host_crystal": {"space_group": "Ia-3", "primitive_cell_Å": ["5.3045 5.3045 5.3045", "5.3045 -5.3045 -5.3045", "-5.3045 5.3045 -5.3045"], "supercell_matrix": [[-1, 1, 0], [0, -1, 1], [1, 2, 1]], "nearest_image_Å": 15}, "run_times": ["a rough start in PBEsol or PBEsol+U, an HSE06 relaxation, and the couplings in HSE06 and then in the three other methods, in VASP (161 atoms): 3,660 s on 32 vCPUs (Intel Xeon)."]}